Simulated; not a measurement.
{"material": "amorphous Si₁O₁.₇₁N₀.₁₉ on monolayer MoS₂", "family": "amorphous insulators on monolayer channels", "design": {"channel": "MoS2", "host": "Si", "guest": null, "share": 0.4, "nitrogen": 0.1}, "what": "one periodic stack of amorphous Si₁O₁.₇₁N₀.₁₉ and monolayer MoS₂, with two interfaces", "formula": "Mo12H8N8O80S24Si44", "method": "A stack is periodic, with one perfect trigonal prismatic sheet of 12 formula units between the two faces of a film of the insulator. The film was melted and quenched alone by the learned potential PET-MAD, with every mass set to 25 u, and four hydrogens on each face, which extra anions balance (two H₂O in an oxide). Restraints kept it within 21 Å, the anions apart, and each hydrogen on an anion near its face. That potential, with D3's dispersion, laid the sheet on the film and set the stack's height. Then r²SCAN+rVV10 relaxed its atoms for up to about eight steps at Γ, and r²SCAN at one other k-point lined up the sheet and the film's middle by the potentials at their atoms. The insulator's edges are medians over 6 cells of the glass alone, which PET-MAD quenched and r²SCAN relaxed. They are from PBE0 with 1/ε∞ of exact exchange, in one snapshot of PET-MAD's zero-point and 300 K vibrations. The sheet is cut from the 2H crystal, as r²SCAN+rVV10 relaxes that. Its edges are the free sheet's in HSE06, each moved as spin–orbit coupling moves r²SCAN's. The code is our DFT code, but for the crystal, the spin–orbit shifts and the glass's ε∞, which are VASP's.", "check_against_measurements": {"summary": "This method failed its check, against 20 barriers for holes by photoemission on MoS₂ and WS₂ of one or more layers. A change of insulator was 1.31 eV off (root mean square), where 0.5 was allowed and predicting no change gives 1.28. The values were 1.0 eV off, and the worst, one each of TiO₂ and ZnO, 2.5 eV. Three changes of channel on silica were 0.95 eV off, against 0.57. Six conduction edges by internal photoemission were from 0.4 eV too low to 1.4 eV too high. These figures are from before hydrogen was tethered to the anions in the melt. The channel's gap, which the barrier for electrons subtracts, is unchecked, as are the density, the permittivity and the bonds.", "properties": {}}, "caveats": ["The barriers rest on the dipoles of the film's faces, which the potential and the assumed amount of hydrogen set, and the standard errors leave that out. The potential feels no long-range field, and nothing keeps a film unpolarised. So a stack's barriers are for the film's middle, between faces whose own can differ by 2 eV. An insulator that is grown on a sheet may meet it quite differently, and its screening of the sheet's gap isn't included.", "A stack has a gap if r²SCAN gives it over 0.3 eV at its one k-point. The others are averaged in, and the mean is unsound if they are the majority.", "By our own rule, a cell is partly crystallised if its cations' strongest Bragg peak is over half a perfect crystal's. Glassy ones have 0.15 to 0.4 of it, and some lie between.", "The hybrid's gaps of these glasses can miss those of real films by about 2 eV either way. Silica's is 9.9 eV against a measured 8.9 (Afanas'ev and Stesmans, 2000).", "The quick quench leaves defects in some films, such as molecules of water, or silicon with under four anions."], "against_photoemission": "This very pair wasn't compared. In the check's SiO₂ on monolayer MoS₂, the insulator's conduction edge over the channel's valence edge is 1.41 eV above one group's measured value. In the check's SiO₂ on multilayer MoS₂, the insulator's conduction edge over the channel's valence edge is 0.97 eV above one group's measured value. Nitrogen moves the valence edge, and this design may miss by another amount.", "this_stack": {"electron_barrier_ev": 3.574, "hole_barrier_ev": 2.884, "r2scan_gap_at_one_k_point_ev": 1.278}, "mean_of_all_stacks": {"electron_barrier_ev": 3.28, "hole_barrier_ev": 3.178, "percent_with_a_gap": 87.5}, "partly_crystallised": false, "strongest_bragg_peak_of_the_cations": 0.205, "closest_pair_across_without_hydrogen": {"atoms": "S–O", "angstrom": 2.91}, "hydrogens_on_no_anion": 0, "oxygens_with_two_or_more_hydrogens": 0, "silicons_with_under_four_anions": 0, "quench_ps": 13.8, "structure_from_learned_potential": {"lattice_angstrom": [[11.0, 0.0, 0.0], [-5.5, 9.526, 0.0], [0.0, 0.0, 28.16]], "sites_fractional": [["Mo", 0.1597, 0.6655, 0.0526], ["S", 0.8256, 0.3325, 0.9979], ["S", 0.8274, 0.3337, 0.1084], ["Mo", 0.3258, 0.9991, 0.0534], ["S", 0.9929, 0.6659, 0.9976], ["S", 0.9938, 0.6669, 0.108], ["Mo", 0.1596, 0.1658, 0.0527], ["S", 0.8266, 0.8329, 0.9975], ["S", 0.8259, 0.8326, 0.1075], ["Mo", 0.3267, 0.4998, 0.0526], ["S", 0.9936, 0.1672, 0.9974], ["S", 0.9934, 0.1678, 0.1076], ["Mo", 0.4942, 0.8327, 0.0525], ["S", 0.1591, 0.4992, 0.9976], ["S", 0.16, 0.4996, 0.108], ["Mo", 0.4934, 0.3327, 0.0534], ["S", 0.1606, 0.9996, 0.9977], ["S", 0.1595, 0.9998, 0.1081], ["Mo", 0.6591, 0.666, 0.0528], ["S", 0.3273, 0.3323, 0.9976], ["S", 0.3259, 0.333, 0.1081], ["Mo", 0.8267, 0.0003, 0.0526], ["S", 0.4934, 0.666, 0.9972], ["S", 0.4931, 0.6665, 0.1079], ["Mo", 0.66, 0.1659, 0.0535], ["S", 0.3269, 0.8334, 0.9978], ["S", 0.3275, 0.8325, 0.107], ["Mo", 0.8264, 0.4995, 0.053], ["S", 0.4921, 0.1641, 0.9993], ["S", 0.4929, 0.1662, 0.1087], ["Mo", 0.9938, 0.8332, 0.0528], ["S", 0.6598, 0.4999, 0.9982], ["S", 0.6602, 0.5007, 0.1083], ["Mo", 0.9931, 0.3333, 0.0527], ["S", 0.6602, 0.0006, 0.9976], ["S", 0.6601, 0.999, 0.1082], ["Si", 0.5515, 0.9908, 0.5697], ["O", 0.0118, 0.7387, 0.4123], ["O", 0.9177, 0.8781, 0.3528], ["Si", 0.0893, 0.3997, 0.4203], ["O", 0.7764, 0.9199, 0.4729], ["O", 0.2034, 0.4069, 0.3824], ["O", 0.7839, 0.3728, 0.4986], ["O", 0.4967, 0.6642, 0.7501], ["Si", 0.3991, 0.6648, 0.792], ["Si", 0.2721, 0.112, 0.64], ["O", 0.4718, 0.4826, 0.3978], ["O", 0.4729, 0.6872, 0.8446], ["Si", 0.244, 0.4767, 0.5185], ["Si", 0.8263, 0.1747, 0.3808], ["N", 0.8571, 0.0312, 0.2839], ["O", 0.3264, 0.0084, 0.7881], ["O", 0.7793, 0.0114, 0.3741], ["N", 0.7805, 0.618, 0.588], ["Si", 0.1249, 0.6863, 0.4195], ["O", 0.2243, 0.7529, 0.467], ["Si", 0.3436, 0.7719, 0.5053], ["Si", 0.827, 0.7091, 0.5409], ["O", 0.1474, 0.1154, 0.2715], ["O", 0.0213, 0.9683, 0.4379], ["O", 0.3897, 0.4951, 0.4984], ["O", 0.026, 0.1393, 0.5015], ["O", 0.3202, 0.2772, 0.6427], ["O", 0.3194, 0.8957, 0.2994], ["O", 0.4319, 0.9942, 0.3852], ["Si", 0.5021, 0.0484, 0.6698], ["O", 0.7539, 0.2252, 0.2501], ["Si", 0.3389, 0.1311, 0.8241], ["O", 0.1653, 0.359, 0.5588], ["O", 0.1823, 0.9575, 0.3647], ["O", 0.499, 0.2624, 0.8198], ["Si", 0.5228, 0.5446, 0.7255], ["O", 0.3688, 0.3646, 0.3168], ["O", 0.5767, 0.1687, 0.3189], ["O", 0.9491, 0.7825, 0.7176], ["O", 0.0078, 0.2485, 0.2436], ["O", 0.6218, 0.1508, 0.5516], ["O", 0.7464, 0.4775, 0.8432], ["N", 0.9341, 0.0227, 0.7974], ["Si", 0.0053, 0.0957, 0.2481], ["Si", 0.5805, 0.4261, 0.387], ["N", 0.273, 0.4776, 0.8062], ["O", 0.8464, 0.6397, 0.4927], ["O", 0.8366, 0.1535, 0.7364], ["Si", 0.7744, 0.2924, 0.5484], ["O", 0.2292, 0.7426, 0.3745], ["O", 0.6458, 0.9216, 0.5523], ["Si", 0.3542, 0.4631, 0.3579], ["Si", 0.7348, 0.4786, 0.4789], ["O", 0.4982, 0.2568, 0.3937], ["Si", 0.5514, 0.1531, 0.3753], ["O", 0.3963, 0.6108, 0.3319], ["O", 0.595, 0.391, 0.6374], ["Si", 0.291, 0.8994, 0.3549], ["O", 0.5859, 0.4317, 0.5056], ["N", 0.013, 0.4898, 0.8376], ["Si", 0.053, 0.1174, 0.8364], ["O", 0.6475, 0.693, 0.5225], ["O", 0.9381, 0.0162, 0.7009], ["O", 0.9008, 0.567, 0.7664], ["O", 0.3185, 0.0734, 0.8787], ["O", 0.9514, 0.8733, 0.6314], ["Si", 0.7611, 0.49, 0.6224], ["O", 0.6648, 0.7816, 0.3222], ["O", 0.5387, 0.5722, 0.2636], ["O", 0.1435, 0.4236, 0.4735], ["O", 0.0391, 0.2578, 0.8521], ["O", 0.4052, 0.3926, 0.7477], ["O", 0.7128, 0.4839, 0.4225], ["O", 0.4647, 0.4839, 0.5816], ["O", 0.9802, 0.0069, 0.1995], ["N", 0.9415, 0.8848, 0.5355], ["Si", 0.8419, 0.6159, 0.7218], ["O", 0.6813, 0.5796, 0.7348], ["O", 0.4015, 0.9286, 0.7081], ["O", 0.2462, 0.4862, 0.892], ["N", 0.5454, 0.3171, 0.2504], ["O", 0.4882, 0.7904, 0.4796], ["O", 0.4981, 0.0415, 0.2352], ["O", 0.1731, 0.0214, 0.6842], ["Si", 0.9534, 0.1086, 0.7476], ["N", 0.2294, 0.1982, 0.8145], ["Si", 0.8077, 0.9252, 0.3328], ["O", 0.5776, 0.0286, 0.7797], ["O", 0.763, 0.2979, 0.7868], ["Si", 0.4667, 0.4203, 0.6328], ["Si", 0.8675, 0.1961, 0.2774], ["Si", 0.0169, 0.2162, 0.5498], ["O", 0.5848, 0.3089, 0.9093], ["Si", 0.5207, 0.6928, 0.2932], ["Si", 0.5838, 0.3812, 0.8596], ["O", 0.0438, 0.5183, 0.4143], ["Si", 0.3973, 0.8796, 0.2531], ["O", 0.6955, 0.1865, 0.4011], ["O", 0.9869, 0.1068, 0.5923], ["Si", 0.0304, 0.8857, 0.3916], ["O", 0.3451, 0.7744, 0.7844], ["Si", 0.7032, 0.1638, 0.7513], ["O", 0.4926, 0.4647, 0.868], ["Si", 0.4119, 0.9375, 0.7655], ["O", 0.6338, 0.4653, 0.332], ["O", 0.1875, 0.0459, 0.5904], ["O", 0.2743, 0.6287, 0.5366], ["Si", 0.1228, 0.424, 0.8483], ["O", 0.5504, 0.9821, 0.6272], ["Si", 0.3865, 0.5229, 0.8607], ["Si", 0.0019, 0.9206, 0.6855], ["O", 0.8429, 0.5369, 0.6737], ["Si", 0.8537, 0.4529, 0.8085], ["Si", 0.5227, 0.5206, 0.5288], ["Si", 0.2529, 0.3241, 0.7733], ["Si", 0.0172, 0.9769, 0.5868], ["O", 0.8917, 0.2479, 0.5446], ["Si", 0.5937, 0.1915, 0.2624], ["O", 0.9527, 0.2466, 0.4179], ["O", 0.8046, 0.3849, 0.5957], ["Si", 0.6374, 0.8357, 0.505], ["O", 0.2726, 0.7901, 0.216], ["O", 0.882, 0.2591, 0.3306], ["O", 0.3989, 0.9018, 0.5426], ["O", 0.4126, 0.1031, 0.6415], ["O", 0.4863, 0.7985, 0.2632], ["Si", 0.9433, 0.9774, 0.485], ["Si", 0.5208, 0.4273, 0.2884], ["O", 0.0574, 0.0409, 0.8865], ["O", 0.4861, 0.5403, 0.6703], ["O", 0.1107, 0.2621, 0.7427], ["O", 0.6289, 0.1707, 0.7014], ["H", 0.1692, 0.0414, 0.2685], ["H", 0.8877, 0.9621, 0.1859], ["H", 0.2955, 0.7909, 0.1829], ["H", 0.5189, 0.3205, 0.2161], ["H", 0.0677, 0.5965, 0.841], ["H", 0.2274, 0.0483, 0.8924], ["H", 0.4997, 0.2193, 0.9139], ["H", 0.972, 0.9542, 0.8927]]}, "structure_after_r2scan": {"lattice_angstrom": [[11.0, 0.0, 0.0], [-5.5, 9.526, 0.0], [0.0, 0.0, 28.16]], "sites_fractional": [["Mo", 0.1305, 0.6587, 0.0512], ["S", 0.7972, 0.3263, 0.996], ["S", 0.798, 0.3265, 0.1071], ["Mo", 0.2973, 0.9925, 0.0518], ["S", 0.9639, 0.6593, 0.9959], ["S", 0.9647, 0.6595, 0.1069], ["Mo", 0.1312, 0.1595, 0.0513], ["S", 0.7982, 0.8265, 0.996], ["S", 0.798, 0.8268, 0.1068], ["Mo", 0.2974, 0.4928, 0.0511], ["S", 0.9649, 0.1602, 0.9957], ["S", 0.9647, 0.1609, 0.1065], ["Mo", 0.4653, 0.8263, 0.051], ["S", 0.1302, 0.4926, 0.9958], ["S", 0.131, 0.4928, 0.1068], ["Mo", 0.4644, 0.3266, 0.0518], ["S", 0.1317, 0.9927, 0.9961], ["S", 0.1316, 0.9931, 0.1069], ["Mo", 0.631, 0.6597, 0.0516], ["S", 0.2982, 0.3259, 0.9958], ["S", 0.2971, 0.3265, 0.1069], ["Mo", 0.7983, 0.9938, 0.0513], ["S", 0.4649, 0.6592, 0.9956], ["S", 0.4638, 0.6594, 0.1067], ["Mo", 0.6315, 0.1597, 0.0518], ["S", 0.2977, 0.8263, 0.9958], ["S", 0.2982, 0.8251, 0.106], ["Mo", 0.7974, 0.4929, 0.0516], ["S", 0.463, 0.158, 0.9974], ["S", 0.4645, 0.1597, 0.1074], ["Mo", 0.9651, 0.8265, 0.0516], ["S", 0.6309, 0.4936, 0.9964], ["S", 0.6311, 0.4933, 0.1073], ["Mo", 0.9642, 0.3266, 0.0513], ["S", 0.6319, 0.994, 0.9958], ["S", 0.6314, 0.9925, 0.1069], ["Si", 0.5606, 0.994, 0.5699], ["O", 0.0221, 0.7413, 0.4125], ["O", 0.934, 0.8863, 0.3531], ["Si", 0.1011, 0.4043, 0.4217], ["O", 0.7831, 0.9188, 0.4725], ["O", 0.2215, 0.4149, 0.386], ["O", 0.7945, 0.3767, 0.4995], ["O", 0.4972, 0.6632, 0.7487], ["Si", 0.4022, 0.6645, 0.7914], ["Si", 0.2758, 0.1102, 0.6407], ["O", 0.4906, 0.4907, 0.3991], ["O", 0.4778, 0.6859, 0.8436], ["Si", 0.2522, 0.478, 0.52], ["Si", 0.8404, 0.1793, 0.381], ["N", 0.8718, 0.0368, 0.2841], ["O", 0.3308, 0.0097, 0.7866], ["O", 0.7903, 0.0154, 0.3737], ["N", 0.7785, 0.6155, 0.5879], ["Si", 0.1344, 0.6881, 0.4203], ["O", 0.2298, 0.7509, 0.4689], ["Si", 0.3514, 0.7726, 0.5066], ["Si", 0.8305, 0.7098, 0.5415], ["O", 0.1632, 0.1266, 0.2678], ["O", 0.0308, 0.9697, 0.4393], ["O", 0.3958, 0.4946, 0.4984], ["O", 0.0314, 0.1401, 0.5022], ["O", 0.3253, 0.2756, 0.6438], ["O", 0.3326, 0.9003, 0.3014], ["O", 0.4466, 0.9984, 0.3871], ["Si", 0.5076, 0.0484, 0.67], ["O", 0.7649, 0.2296, 0.2511], ["Si", 0.3416, 0.131, 0.823], ["O", 0.1736, 0.3584, 0.5597], ["O", 0.197, 0.9625, 0.3671], ["O", 0.5021, 0.2619, 0.8192], ["Si", 0.5255, 0.5441, 0.7249], ["O", 0.3811, 0.37, 0.3191], ["O", 0.5902, 0.1718, 0.3203], ["O", 0.9501, 0.7833, 0.7189], ["O", 0.018, 0.2533, 0.2428], ["O", 0.6302, 0.1544, 0.552], ["O", 0.749, 0.4765, 0.8437], ["N", 0.9376, 0.0246, 0.7967], ["Si", 0.0162, 0.1012, 0.2468], ["Si", 0.596, 0.4309, 0.3874], ["N", 0.2757, 0.4781, 0.8057], ["O", 0.8544, 0.6428, 0.4935], ["O", 0.8386, 0.1534, 0.7354], ["Si", 0.7834, 0.2957, 0.5493], ["O", 0.2429, 0.747, 0.3765], ["O", 0.6548, 0.9251, 0.5519], ["Si", 0.3704, 0.4706, 0.3603], ["Si", 0.7457, 0.4817, 0.4789], ["O", 0.5119, 0.2615, 0.3944], ["Si", 0.5655, 0.1574, 0.3767], ["O", 0.4118, 0.6179, 0.3341], ["O", 0.5998, 0.3874, 0.6376], ["Si", 0.305, 0.9039, 0.357], ["O", 0.5938, 0.4337, 0.5035], ["N", 0.0166, 0.4911, 0.8384], ["Si", 0.0561, 0.1185, 0.8356], ["O", 0.6527, 0.6934, 0.5228], ["O", 0.9419, 0.0175, 0.7002], ["O", 0.9029, 0.566, 0.7668], ["O", 0.3187, 0.0703, 0.8773], ["O", 0.9554, 0.8713, 0.6319], ["Si", 0.7654, 0.4907, 0.6228], ["O", 0.6807, 0.7848, 0.3222], ["O", 0.5483, 0.5753, 0.2647], ["O", 0.1483, 0.4301, 0.4758], ["O", 0.044, 0.2594, 0.8518], ["O", 0.4074, 0.3925, 0.747], ["O", 0.7297, 0.4878, 0.4222], ["O", 0.4683, 0.4759, 0.5807], ["O", 0.9861, 0.0103, 0.1983], ["N", 0.9452, 0.8855, 0.5364], ["Si", 0.8442, 0.6163, 0.7225], ["O", 0.6831, 0.578, 0.7354], ["O", 0.4081, 0.9263, 0.7078], ["O", 0.2505, 0.4874, 0.8917], ["N", 0.5525, 0.318, 0.2518], ["O", 0.4947, 0.7908, 0.4798], ["O", 0.509, 0.0463, 0.2365], ["O", 0.1763, 0.0198, 0.6849], ["Si", 0.9559, 0.1094, 0.7469], ["N", 0.2329, 0.1992, 0.8139], ["Si", 0.8219, 0.9301, 0.3329], ["O", 0.5816, 0.0288, 0.78], ["O", 0.7684, 0.2972, 0.7877], ["Si", 0.472, 0.4175, 0.6327], ["Si", 0.88, 0.2009, 0.2776], ["Si", 0.024, 0.217, 0.5509], ["O", 0.5863, 0.3059, 0.909], ["Si", 0.5339, 0.6976, 0.2945], ["Si", 0.5859, 0.3794, 0.8594], ["O", 0.0532, 0.5202, 0.4136], ["Si", 0.41, 0.8849, 0.2548], ["O", 0.7109, 0.1925, 0.402], ["O", 0.9919, 0.1067, 0.5933], ["Si", 0.043, 0.8899, 0.3926], ["O", 0.3491, 0.775, 0.7848], ["Si", 0.7067, 0.1643, 0.7517], ["O", 0.4942, 0.4624, 0.868], ["Si", 0.4165, 0.9375, 0.7653], ["O", 0.647, 0.4691, 0.3322], ["O", 0.1917, 0.0453, 0.591], ["O", 0.2866, 0.631, 0.5388], ["Si", 0.1267, 0.4251, 0.8483], ["O", 0.5606, 0.9859, 0.6274], ["Si", 0.3898, 0.5221, 0.8601], ["Si", 0.005, 0.9203, 0.6861], ["O", 0.8473, 0.5403, 0.674], ["Si", 0.8572, 0.4528, 0.8092], ["Si", 0.5295, 0.5194, 0.5285], ["Si", 0.2552, 0.3242, 0.7727], ["Si", 0.0214, 0.9765, 0.5877], ["O", 0.9005, 0.251, 0.5459], ["Si", 0.6052, 0.1956, 0.2639], ["O", 0.968, 0.249, 0.4178], ["O", 0.8131, 0.3884, 0.5964], ["Si", 0.6443, 0.8368, 0.5049], ["O", 0.2857, 0.7957, 0.2178], ["O", 0.8963, 0.264, 0.3308], ["O", 0.4076, 0.9043, 0.5432], ["O", 0.4151, 0.0992, 0.6415], ["O", 0.5, 0.8052, 0.2654], ["Si", 0.9498, 0.9782, 0.4857], ["Si", 0.5313, 0.4309, 0.2895], ["O", 0.0583, 0.0402, 0.8856], ["O", 0.4929, 0.5402, 0.6693], ["O", 0.1133, 0.263, 0.7421], ["O", 0.6305, 0.1725, 0.7023], ["H", 0.187, 0.0538, 0.2659], ["H", 0.8904, 0.9574, 0.1876], ["H", 0.3024, 0.7995, 0.1841], ["H", 0.5165, 0.3132, 0.2183], ["H", 0.0692, 0.5972, 0.8436], ["H", 0.2269, 0.0455, 0.8903], ["H", 0.5009, 0.2166, 0.9137], ["H", 0.9732, 0.9521, 0.8905]]}, "definitions": "The barrier for holes is the channel's valence edge less the insulator's, and that for electrons is the insulator's conduction edge less the channel's. By our own rule, the glass's valence edge passes over one filled level for every 20 anions, which in oxides usually puts it 0.2 to 0.7 eV under the highest, and with nitrogen can put it further. Its conduction edge passes over up to as many empty levels that are spread over fewer than ten atoms.", "run_times": ["r²SCAN and HSE06 on the channel in our DFT code, 2 runs (3 to 12 atoms): 8 to 30 s each on 16 vCPUs (AMD EPYC, Intel Xeon).", "melt, quench and vibrations of the glass with PET-MAD, 6 runs (119 atoms): 1,652 to 2,579 s each on 4 vCPUs (AMD EPYC).", "r²SCAN relaxation of the glass in our DFT code, 6 runs (119 atoms): 101 to 241 s each on 16 vCPUs (AMD EPYC, Intel Xeon).", "levels of the glass in our DFT code, once with HSE06 and twice with dielectric-dependent PBE0, 6 runs (119 atoms): 208 to 285 s each on 16 vCPUs (AMD EPYC).", "melt and quench of the film with PET-MAD, 16 runs (140 atoms): 854 to 2,602 s each on 4 vCPUs (AMD EPYC, Intel Xeon).", "relaxation of the sheet on the film with PET-MAD and D3, 16 runs (176 atoms): 262 to 558 s each on 4 vCPUs (Intel Xeon).", "r²SCAN+rVV10 relaxation of the stack in our DFT code, 16 runs (176 atoms): 67 to 221 s each on 16 vCPUs (AMD EPYC, Intel Xeon)."]}